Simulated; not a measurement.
{"formula": "La3Co2Sn3", "space_group": "C2/m", "property": "magnetic ordering temperature, exchange couplings and magnons", "method": {"name": "r²SCAN linear response, with a classical Monte Carlo", "program": "The DFT code and UppASD 6.0.2"}, "notes": ["The spins are turned slightly, with all the electrons free to relax, and the energy is mapped on E = −Σ J e·e over pairs of unit vectors, so a positive J favours parallel spins.", "The model leaves out anisotropy, which can hold a collinear order against a small gain.", "The Curie–Weiss temperature is much rougher than an ordering temperature, and can have the wrong sign where couplings compete.", "A coupling's neighbours are the number of such pairs that an atom of its first site has, on average.", "The values leave out spin–orbit coupling.", "The remaining notes are on the crystal's structure and ground state.", "r²SCAN puts the magnetic metals Cr, Fe and Co too low in energy beside many of their compounds, so one that has been made can seem unstable, most of all where that element is among its competing phases."], "caution": "Some of these results are doubtful; see the notes after them.", "values": {"neel_temperature_K": null, "mean_field_temperature_K": null, "curie_weiss_temperature_K": -12, "model_keeps_the_order": false, "magnon_bandwidth_meV": null, "mean_spins_with_what_they_induce_μB": {"Co": 0.4}, "chief_couplings": [{"pair": "Co–Co", "distance_Å": 2.87, "neighbours": 2, "spins": "opposed", "J_meV": -3.78}, {"pair": "Co–Co", "distance_Å": 4.57, "neighbours": 2, "spins": "parallel", "J_meV": -1.74}, {"pair": "Co–Co", "distance_Å": 4.71, "neighbours": 2, "spins": "opposed", "J_meV": -2.44}, {"pair": "Co–Co", "distance_Å": 6.87, "neighbours": 2, "spins": "opposed", "J_meV": 0.71}, {"pair": "Co–Co", "distance_Å": 6.87, "neighbours": 4, "spins": "parallel", "J_meV": -0.3}, {"pair": "Co–Co", "distance_Å": 7.08, "neighbours": 2, "spins": "opposed", "J_meV": -1.29}, {"pair": "Co–Co", "distance_Å": 8.87, "neighbours": 1, "spins": "parallel", "J_meV": 5.56}, {"pair": "Co–Co", "distance_Å": 9.98, "neighbours": 2, "spins": "parallel", "J_meV": 1.36}]}, "structure": {"cell": {"a": 17.08, "b": 4.573, "c": 5.138, "beta": 98.53}, "sites": [["La", "2a", 0, 0, 0], ["La", "4i", 0.1685, 0, 0.578], ["Co", "4i", 0.2131, 0, 0.1], ["Sn", "2d", 0, 0.5, 0.5], ["Sn", "4i", 0.3548, 0, 0.9479]], "relaxed_in": "r²SCAN", "starting_structure": "a calculated one from the Alexandria database"}, "ground_state": {"method": "r²SCAN", "program": "dft", "energy_above_hull_meV_per_atom": 160, "magnetic_order": "antiferromagnetic", "kind_of_order_is_decided_in_this_method": false}, "notes_on_the_results": {"notes": ["In this calculation it is a metal.", "All of one atom's couplings add up to: Co +16.8 meV. In such a sum each counts as positive where it favours this order. The model fades them out between 12 and 24 Å, and each sum is of the faded ones, though the chief couplings are given whole. In the model, parallel spins lie 10 meV per spin above this order, with the structure held.", "Cooled in UppASD, the model ends in a spiral or canted state, 0.55 meV per spin below this order. That gain is 6.2% of the cooled state's energy. In that state the Co–Co pairs at 2.87 Å that are opposed in this order have a mean cosine of −0.88, and the Co–Co pairs at 6.87 Å that are opposed in this order have a mean cosine of −0.19.", "In a classical Monte Carlo (UppASD) the cooled state orders at 45 K, against 69 K in mean field. Since that state isn't the collinear order that was calculated, neither of its temperatures is given as a value. Couplings from small turns may not hold so far from the calculated order, so they suggest only that turning some spins would lower it. Moments this small change their size as they turn, which the model leaves out, so the temperatures may be wrong by a factor of two or more.", "The response is on a k-mesh of 294 points, with a smearing of 0.1 eV.", "A metal's distant couplings converge slowly. In our test on 142 metals of up to 16 atoms, by the force theorem, a k-mesh 1.5 times as fine, with the couplings faded out by 36 Å, changed the mean-field temperature by a median 1%. It changed those stiffnesses and magnon speeds that we would give as values by a median 3%, and one in ten by over 14%, and it reversed the order's stability against small turns in 9 of the metals.", "The remaining notes are on the crystal's structure and ground state.", "The magnetic order is undecided, since the lowest states are too close to rank with confidence. DFT often gives a metal weak moments that the real one lacks, so this one's may not be real."]}, "run_times": {"this_property": ["r²SCAN single point (16 atoms, 50 k-points, spin-polarised, light settings): 16 s on 16 vCPUs (AMD EPYC).", "r²SCAN single point with exchange couplings (16 atoms, 294 k-points, spin-polarised): 27 min on 16 vCPUs (Intel Xeon).", "UppASD, classical Heisenberg Monte Carlo temperature scan with the model's ground state (4 spins and 1,158 couplings per cell, supercells of some thousands of spins): 23 min on 2 vCPUs (AMD EPYC).", "Together these used 8.2 vCPU-hours."]}}